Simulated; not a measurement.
{"series": "Pt adatoms on faces of Nb", "what_changes": "the face", "about": "These values are gathered from the members' own records, and the series may have further members that aren't given here. A pair of members is compared in the methods that have both. The methods disagree on it if two put it in opposite orders, each by more than any stated margin, and it's otherwise too close to tell if one is within that margin. Signs are counted likewise. A percentage is null where the mean size is within the margin. Agreement between methods doesn't show that they're right.", "quantities": [{"quantity": "barrier for hopping, in the easiest direction, in eV", "methods_and_checks": ["Plane-wave PAW in the DFT code. Sites and paths were searched on a learned potential that was corrected to each member's first method, and were converged in every semilocal one, while any hybrid's values are single points. A barrier for hopping is the highest saddle on the lowest route that was found from the adatom's lowest site to a copy of it, less that site's energy. On flat faces, mostly of metals, r²SCAN+rVV10's barriers have a median error of 26% against 87 measurements, which misses our mark of 20%."], "members": [{"member": "Nb(100)", "r²SCAN+rVV10": 1.357, "PBEsol": 1.355, "RPBE": 1.1}, {"member": "Nb(110)", "r²SCAN+rVV10": 0.558, "PBEsol": 0.575, "RPBE": 0.523}], "agreement": {"margin": 0.02, "all methods": {"on_each_member's_sign": {"agree": 2, "disagree": 0}, "on_each_pair's_order": {"agree": 1, "disagree": 0}}, "PBEsol against r²SCAN+rVV10": {"on_each_member's_sign": {"agree": 2, "disagree": 0}, "on_each_pair's_order": {"agree": 1, "disagree": 0}, "mean_difference": 0.0075, "mean_absolute_difference_as_percent_of_the_mean_size": 1.0, "mean_absolute_difference_in_changes_between_members_as_percent_of_their_mean_size": 2.4}, "RPBE against r²SCAN+rVV10": {"on_each_member's_sign": {"agree": 2, "disagree": 0}, "on_each_pair's_order": {"agree": 1, "disagree": 0}, "mean_difference": -0.146, "mean_absolute_difference_as_percent_of_the_mean_size": 15.2, "mean_absolute_difference_in_changes_between_members_as_percent_of_their_mean_size": 27.8}}}, {"quantity": "adsorption energy, in eV", "methods_and_checks": ["Plane-wave PAW in the DFT code. Sites and paths were searched on a learned potential that was corrected to each member's first method, and were converged in every semilocal one, while any hybrid's values are single points. An adsorption energy is from the clean slab and the free atom, and is negative where the atom binds. Against 26 measured adsorption energies of metal atoms, nearly all on metals, r²SCAN+rVV10's median error is 26% (0.53 eV; always guessing the measured median gives 15%), and it binds too strongly in 21. That misses our mark of 10%."], "members": [{"member": "Nb(100)", "r²SCAN+rVV10": -7.657, "PBEsol": -7.879, "RPBE": -6.583}, {"member": "Nb(110)", "r²SCAN+rVV10": -7.061, "PBEsol": -7.207, "RPBE": -6.083}], "agreement": {"margin": 0.02, "all methods": {"on_each_member's_sign": {"agree": 2, "disagree": 0}, "on_each_pair's_order": {"agree": 1, "disagree": 0}}, "PBEsol against r²SCAN+rVV10": {"on_each_member's_sign": {"agree": 2, "disagree": 0}, "on_each_pair's_order": {"agree": 1, "disagree": 0}, "mean_difference": -0.184, "mean_absolute_difference_as_percent_of_the_mean_size": 2.5, "mean_absolute_difference_in_changes_between_members_as_percent_of_their_mean_size": 12.8}, "RPBE against r²SCAN+rVV10": {"on_each_member's_sign": {"agree": 2, "disagree": 0}, "on_each_pair's_order": {"agree": 1, "disagree": 0}, "mean_difference": 1.03, "mean_absolute_difference_as_percent_of_the_mean_size": 13.9, "mean_absolute_difference_in_changes_between_members_as_percent_of_their_mean_size": 16.1}}}]}